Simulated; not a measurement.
{"formula": "Rb2Pb2Te2Se", "space_group": "C2/m", "property": "refractive index and optical absorption", "method": {"name": "r²SCAN+rVV10 by independent particles, moved to HSE06's gap, without excitons, local fields, phonons or spin–orbit coupling", "program": "dft", "known_error": "In our tests on 54 crystals with direct gaps over 1.2 eV, it missed the refractive index measured below the gap by 3% on average, while Abbe numbers were about a quarter too high, and absorption near the edge was often only half the measured."}, "notes": ["If p, d or f levels of Pb and Te form a band edge, spin–orbit coupling mixes them, which can shrink the spread between polarisations.", "The onsets share the error of HSE06's gap. In our tests on 56 compounds of Tl, Pb or Bi, HSE06 without spin–orbit coupling missed the measured gap by 0.5 eV on average, and was usually too wide.", "Coordinates of k are in the reciprocal axes of the conventional cell.", "The remaining notes are on the crystal's structure and ground state.", "Without spin–orbit coupling, the gap in r²SCAN+rVV10 of a compound of Pb, Bi or Po can be far wider than the real one, as it is in PbTe and Bi₂Te₃.", "With spin–orbit coupling a gap in r²SCAN+rVV10 is usually too narrow, so it needn't be nearer the real one than the gap without."], "caution": "Some of these results are doubtful; see the notes after them.", "values": {"refractive_index_at_long_wavelengths": 2.7, "electronic_permittivity": 7.31, "refractive_index_at_589_nm": 3.37, "refractive_index_at_589_nm_by_polarisation": {"at 15° from c": 2.77, "along b": 3.56, "at 45° from a": 3.72}, "birefringence_at_long_wavelengths": 0.482, "birefringence_at_589_nm": 0.948, "abbe_number": null, "onset_of_direct_absorption_at_1_per_μm_eV": 1.46, "onset_above_band_gap_eV": 0.11, "onset_of_direct_absorption_at_10_per_μm_eV": 2.02, "direct_absorption_at_589_nm_per_μm": 18, "efficiency_of_an_ideal_solar_cell_0.5_μm_thick_by_direct_absorption_percent": 28.9}, "structure": {"cell": {"a": 16.244, "b": 4.899, "c": 8.491, "beta": 119.54}, "sites": [["Rb", "4i", 0.4627, 0, 0.2376], ["Pb", "4i", 0.1949, 0, 0.2832], ["Te", "4i", 0.1583, 0, 0.6023], ["Se", "2a", 0, 0, 0]], "relaxed_in": "r²SCAN+rVV10", "starting_structure": "a calculated one from the Alexandria database"}, "ground_state": {"method": "r²SCAN+rVV10", "program": "dft", "energy_above_hull_meV_per_atom": 76, "magnetic_order": "none"}, "notes_on_the_results": {"notes": ["Every transition is moved up by 0.20 eV, which makes the least direct gap 1.42 eV, as in HSE06. The band gap in HSE06 is 1.35 eV, and without phonons nothing is absorbed between the two.", "The transition across r²SCAN+rVV10's least direct gap, at the zone-boundary point k = (1, 0, 0), is allowed: its Kane energy 2|p|²/m is 1.31 eV, as a mean over polarisations.", "Some polarisation reaches 1 per μm at 1.43 eV, and at 1.89 eV all of them do, a spread of 0.47 eV. The first polarisation lies at 59° from a and the last along b, 90° apart.", "Up to 8 eV, the mean ε₂, smoothed by 0.1 eV, has a peak of 10 at 4.5 eV.", "Light of 589 nm lies above the direct gap, so the index there is the real part of a complex one, which we haven't tested and which can change fast with the wavelength. The mean index doesn't rise from 656 nm to 486, where it is 3.27 and 3.19, so it has no Abbe number.", "Sunlight (AM1.5G) offers 34.5 mA/cm² above the band gap of 1.35 eV, of which a film 500 nm thick on a mirror, with no reflection at its front, absorbs 29.7 by direct transitions. With only the radiative loss of a perfect absorber with that gap, a film's efficiency would be 28.9%.", "Spin–orbit coupling, which is left out, narrows the least direct gap by 0.45 eV, and may move the onsets by as much. A solar cell's efficiency could be far from this one."]}, "run_times": {"this_property": ["HSE06 single point with band energies (7 atoms, 48 k-points, bands at 6 k-points): 20 s on 16 vCPUs (Intel Xeon).", "r²SCAN+rVV10 single point with independent-particle optics (7 atoms, 60 k-points, 30-point k-mesh for the optics, 97 bands, k·p interpolation between the k-points): 43 s on 4 vCPUs (Intel Xeon).", "r²SCAN+rVV10 single point with independent-particle optics (7 atoms, 60 k-points, 1 k-point for the optics, 14 empty bands): 30 s on 4 vCPUs (Intel Xeon).", "Together these used 10 vCPU-minutes."]}}